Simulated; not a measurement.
{"formula": "Hf2RhIrAs2", "space_group": "Pm", "property": "refractive index and optical absorption", "method": {"name": "r²SCAN by independent particles, moved to HSE06's gap, without excitons, local fields, phonons or spin–orbit coupling", "program": "dft"}, "notes": ["The onsets share the error of HSE06's gap. In our tests on 13 compounds of Ru, Rh or Os without moments, to which it gave under 2.3 eV, HSE06's gap was always wider than the measured one, by 0.35 eV on average.", "The remaining notes are on the crystal's structure and ground state.", "The ground state's band edges weren't searched for again with spin–orbit coupling, so its gap with that may be too wide. The ground state's two gaps alone don't show whether spin–orbit coupling has inverted the bands."], "caution": "Some of these results are doubtful; see the notes after them.", "values": {"refractive_index_at_long_wavelengths": 4.02, "electronic_permittivity": 16.2, "refractive_index_at_589_nm": 4.24, "refractive_index_at_589_nm_by_polarisation": {"at 20° from c": 4.23, "at 10° from a": 4.24, "along b": 4.24}, "birefringence_at_long_wavelengths": 0.009, "birefringence_at_589_nm": 0.017, "abbe_number": null, "onset_of_direct_absorption_at_1_per_μm_eV": 0.61, "onset_above_band_gap_eV": 0.04, "onset_of_direct_absorption_at_10_per_μm_eV": 2.08, "direct_absorption_at_589_nm_per_μm": 10, "efficiency_of_an_ideal_solar_cell_0.5_μm_thick_by_direct_absorption_percent": 16.8}, "structure": {"cell": {"a": 7.436, "b": 4.293, "c": 14.236, "beta": 100.03}, "sites": [["Hf", "1a", 0, 0, 0], ["Hf", "1a", 0.2478, 0, 0.7499], ["Hf", "1a", 0.4981, 0, 0.5008], ["Hf", "1a", 0.7495, 0, 0.2484], ["Hf", "1b", 0.0023, 0.5, 0.5011], ["Hf", "1b", 0.2491, 0.5, 0.2484], ["Hf", "1b", 0.5, 0.5, 0.0011], ["Hf", "1b", 0.7522, 0.5, 0.7512], ["Rh", "1a", 0.1869, 0, 0.5631], ["Rh", "1a", 0.6876, 0, 0.0611], ["Rh", "1a", 0.9374, 0, 0.8135], ["Rh", "1b", 0.1862, 0.5, 0.0614], ["Ir", "1a", 0.4377, 0, 0.3128], ["Ir", "1b", 0.438, 0.5, 0.8132], ["Ir", "1b", 0.6882, 0.5, 0.5628], ["Ir", "1b", 0.9372, 0.5, 0.3131], ["As", "1a", 0.125, 0, 0.3754], ["As", "1a", 0.3744, 0, 0.124], ["As", "1a", 0.6254, 0, 0.8753], ["As", "1a", 0.8756, 0, 0.6258], ["As", "1b", 0.1244, 0.5, 0.8752], ["As", "1b", 0.3746, 0.5, 0.6255], ["As", "1b", 0.6249, 0.5, 0.3752], ["As", "1b", 0.8745, 0.5, 0.1241]], "relaxed_in": "r²SCAN", "starting_structure": "a calculated one from the Open Quantum Materials Database"}, "ground_state": {"method": "r²SCAN", "program": "dft", "energy_above_hull_meV_per_atom": 0, "magnetic_order": "none"}, "notes_on_the_results": {"notes": ["The shift to HSE06's gap, of 0.32 eV, is probably set by d or f levels. It would then be false for the other transitions, and this spectrum far from the real one.", "Every transition is moved up by 0.32 eV, which makes the least direct gap 0.56 eV, as in HSE06. That is also its band gap.", "The transition across r²SCAN's least direct gap, at Γ, is allowed: its Kane energy 2|p|²/m is 3.28 eV, as a mean over polarisations. That is summed over the 3 transitions within about 0.03 eV of the lowest.", "The polarisations' onsets lie close together: their spread, from where one reaches 1 per μm to where all do, is 0.01 eV.", "Up to 8 eV, the mean ε₂, smoothed by 0.1 eV, has peaks of 22 at 3.4 eV and 21 at 4.1 eV.", "Light of 589 nm lies above the direct gap, so the index there is the real part of a complex one, which we haven't tested and which can change fast with the wavelength. The mean index rises by 0.3889 from 656 to 486 nm, for an Abbe number of 8.3, which doesn't count, since the crystal absorbs at or near those wavelengths.", "Sunlight (AM1.5G) offers 64.1 mA/cm² above the band gap of 0.56 eV, of which a film 500 nm thick on a mirror, with no reflection at its front, absorbs 61.3. With only the radiative loss of a perfect absorber with that gap, a film's efficiency would be 16.8%. That is as uncertain as the absorption near the edge.", "The shift exceeds the gap that it corrects, so the strength of the absorption near the edge is uncertain.", "Spin–orbit coupling, which is left out, narrows the least direct gap by 0.08 eV, and may move the onsets by as much.", "The remaining notes are on the crystal's structure and ground state.", "In r²SCAN, a gap as narrow as this crystal's is often half the real one, or less."], "on_the_method": {"known_error": "In our test on pyrite, in which so large a shift was set by d levels, this method put the edge of absorption over 1 eV too high."}}, "run_times": {"this_property": ["HSE06 single point with band energies, 2 runs (24 atoms, 40 k-points): 2.2 min (bands at 5 k-points) and 2.3 min (bands at 4 k-points) on 32 vCPUs (Intel Xeon).", "r²SCAN single point with independent-particle optics (24 atoms, 64 k-points, 400 bands, k·p interpolation between the k-points): 5.0 min on 16 vCPUs (Intel Xeon).", "r²SCAN single point with independent-particle optics (24 atoms, 64 k-points, 1 k-point for the optics, 109 empty bands): 3.0 min on 16 vCPUs (Intel Xeon).", "Together these used 4.5 vCPU-hours."]}}